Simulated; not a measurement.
{"material": "amorphous Ge₂₇Ag₁₈Te₃₀Se₂₅", "nominal_atomic_percent": {"Ag": 18.0, "Ge": 27.0, "Se": 25.0, "Te": 30.0}, "how_its_cells_were_made": "The learned potential PET-MAD-S 1.6 cooled 6 melts of about 100 atoms (starting temperature 1000 K) at 7.7 to 7.9 K/ps, under 1 GPa and with its pressure corrected to DFT's, to 45% of their starting temperature, and then to 300 K in a few ps. VASP, in r²SCAN+rVV10 without spin, then relaxed each glass's atoms and volume at 0 K. The melts were cooled under a load, which was chosen to bring six trial glasses near their measured densities. So fast a quench leaves more disorder than a real glass has, and the composition may really crystallise or unmix.", "cells": 6, "density": {"method": "The volume that VASP's r²SCAN+rVV10 gave after the learned potential's quench.", "known_error": "It was about 4% under the measured density in 32 chalcogenide glasses and films.", "g_per_cm3": 5.85}, "thermal_conductivity": {"method": "Calculated by the harmonic theory of Allen and Feldman, in r²SCAN+rVV10 without spin, by our plane-wave PAW DFT code. That relaxed each cell's atoms again at its volume, to 0.003 eV/Å, and found its force constants by perturbation theory, at 420 eV and Γ. They were interpolated to 4×4×4 wavevectors. The long-ranged forces of the Born charges are left out in every cell, where the filled and empty levels at that k-point, which may be a defect's, lie within 0.5 eV, and the levels there are smeared by 0.05 eV. A mode's diffusivity sums its couplings to the others by the heat flux, and we gave that sum's delta function a Gaussian's standard deviation of 0.33 to 0.34 meV, which is four spacings of the lower half of the modes. The modes have Bose–Einstein statistics, and the structure is frozen at every temperature. Anharmonicity, the long free paths of sound waves, any electrons' heat and a film's interfaces are left out.", "known_error": "It usually reads low, and it failed its check on changes. For about 35 chalcogenide glasses and films at room temperature, it gave a median of about 0.75 of the measured value, and 0.6 to 1.15 for eight in ten. Most bulk selenides read about 0.7, as did Ge₂Sb₂Te₅, the best-measured film, while one laboratory's films and two Te-rich glasses mostly read high. It followed the changes among bulk Ge–Ga–Se glasses, but among like tellurides it did worse than assuming none. Other temperatures are unchecked, and many such glasses soften or crystallise below 600 K.", "numerical_tests": "In tests on about ten chalcogenide cells, another k-point moved the value at 300 K by up to 4%, and the recommended 500 eV by about 1% at most. Leaving out the Born charges' forces lowered it by 2 to 6%. VASP's force constants, with our own sum, gave 7% more in one cell. Twice the atoms moved GeSe₂'s by −1 ± 3%.", "cautions": ["Some of these results are doubtful; see the notes after them."], "at_300_k_w_per_m_k": 0.171, "its_standard_error_over_the_cells": 0.004, "by_cell_at_300_k_w_per_m_k": {"1": 0.18, "2": 0.18, "3": 0.163, "4": 0.169, "5": 0.18, "6": 0.154}, "thermal_diffusivity_at_300_k_mm2_per_s": 0.118, "by_temperature_w_per_m_k": {"100 K": 0.158, "150 K": 0.166, "200 K": 0.169, "250 K": 0.17, "300 K": 0.171, "400 K": 0.172, "500 K": 0.172, "600 K": 0.172}, "notes_on_the_results": {"cautions": ["In cell 2, some interpolated modes away from Γ are imaginary, and are left out."]}}, "minimum_thermal_conductivity": {"method": "Cahill and Pohl's formula, for comparison, with the speeds of sound from Voigt's averages of VASP's r²SCAN+rVV10 elastic constants. For those a learned potential proposed how the ions follow a strain.", "known_error": "It reads high. For about 35 chalcogenides, the value at 300 K was a median 1.3 times the measured one, and 1.1 to 2.1 for eight in ten. Such cells' Young's moduli average about 14% under the measured ones, so the speeds are probably a little low.", "longitudinal_and_transverse_speeds_km_per_s": [2.67, 1.38], "at_300_k_w_per_m_k": 0.33, "at_high_temperature_w_per_m_k": 0.33}, "thermodynamics": {"method": "Our harmonic sums over the same r²SCAN+rVV10 modes of our DFT code, at constant volume.", "known_error": "They weren't checked against measurements. They leave out anharmonicity, expansion, the glass transition and the configurational entropy.", "heat_capacity_j_per_g_k": {"100 K": 0.199, "150 K": 0.226, "200 K": 0.238, "250 K": 0.245, "300 K": 0.248, "400 K": 0.252, "500 K": 0.254, "600 K": 0.255}, "vibrational_entropy_at_300_k_j_per_k_and_mole_of_atoms": 45.4, "zero_point_energy_mev_per_atom": 21.6}, "vibrations": {"method": "Our sums over the same harmonic r²SCAN+rVV10 modes and Allen–Feldman diffusivities of our DFT code, with the cells pooled. A participation ratio is 1 where all atoms share a mode's energy equally.", "known_error": "They weren't checked against measurements. In four cells of various glasses, VASP's wavenumbers agreed within about 5 cm⁻¹ (root mean square). So small a cell describes the lowest band poorly, and overstates a localised mode's participation ratio.", "columns": ["per cent of the modes", "their mean diffusivity in mm²/s", "per cent of the conductivity at 300 K", "their mean participation ratio at Γ"], "by_wavenumber_per_cm": {"0 to 20": [2.5, 0.428, 9.5, 0.18], "20 to 40": [10.6, 0.243, 22.5, 0.36], "40 to 60": [13.1, 0.209, 24.0, 0.48], "60 to 80": [12.9, 0.164, 18.4, 0.48], "80 to 100": [10.6, 0.123, 11.2, 0.41], "100 to 120": [8.9, 0.081, 6.2, 0.32], "120 to 140": [7.8, 0.049, 3.3, 0.25], "140 to 160": [7.2, 0.033, 2.0, 0.18], "160 to 180": [5.7, 0.018, 0.8, 0.11], "180 to 200": [4.7, 0.017, 0.7, 0.1], "200 to 220": [4.6, 0.014, 0.5, 0.09], "220 to 240": [4.2, 0.013, 0.4, 0.08], "240 to 260": [3.4, 0.012, 0.3, 0.07], "260 to 280": [2.3, 0.007, 0.1, 0.05], "280 to 300": [1.2, 0.004, 0.0, 0.04], "300 to 320": [0.3, 0.0, 0.0, 0.02]}}, "run_times": ["r²SCAN+rVV10 relaxation, perturbation theory and Allen–Feldman sums in our DFT code, 6 runs (100 atoms): 3,090 to 3,734 s each on 16 vCPUs (AMD EPYC)."]}